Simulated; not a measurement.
{"formula": "Ca(OH)2", "space_group": "P-3m1", "property": "band gap", "method": {"name": "HSE06, without phonons or spin–orbit coupling, but for the values that name the coupling", "program": "dft"}, "values": {"band_gap_eV": 6.13, "gap_type": "direct", "valence_top_at": "Γ", "conduction_bottom_at": "Γ", "least_direct_gap_eV": 6.13, "band_gap_with_spin_orbit_eV": 6.12}, "structure": {"cell": {"a": 3.568, "c": 4.761}, "sites": [["Ca", "1a", 0, 0, 0], ["O", "2d", "1/3", "2/3", 0.2403], ["H", "2d", "1/3", "2/3", 0.4426]], "relaxed_in": "r²SCAN+rVV10", "starting_structure": "a measured one from the Crystallography Open Database"}, "ground_state": {"method": "r²SCAN+rVV10", "program": "dft", "energy_above_hull_meV_per_atom": 0, "band_gap_eV": 4.91, "magnetic_order": "none"}, "notes_on_the_results": {"notes": ["The gap with spin–orbit coupling is HSE06's, less the 0.01 eV that the coupling takes from the gap in r²SCAN on this structure."], "on_the_method": {"known_error": "In our tests on 19 crystals other than halides to which it gave over 6 eV, HSE06 missed the measured gap, mostly an edge of absorption, by 0.65 eV on average, and was usually too narrow."}}, "run_times": {"this_property": ["HSE06 single point with band energies (5 atoms, 108 k-points, bands at 1 k-point): 7 s on 16 vCPUs (AMD EPYC).", "r²SCAN single point, 2 runs (5 atoms): 4 s (240 k-points) and 5 s (864 k-points) on 4 vCPUs (AMD EPYC).", "r²SCAN single point with band energies, 2 runs (5 atoms, 240 k-points): 4 s (bands at 131 k-points) and 4 s (bands at 3 k-points) on 4 vCPUs (AMD EPYC).", "r²SCAN+SOC single point with band energies (5 atoms, 240 k-points, with a search for the band edges over many further k-points): 7 s on 4 vCPUs (AMD EPYC).", "Together these used 3.5 vCPU-minutes.", "Of these, the runs added for a study of the band edges with spin–orbit coupling (methods run: r²SCAN, r²SCAN+SOC) used 96 vCPU-seconds.", "A calculation may also rest on runs that weren't added for it."]}}